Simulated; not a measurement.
{"formula": "Ti8WBi2", "space_group": "C2/m", "property": "orbital make-up of the electronic states", "method": {"name": "r²SCAN, with Löwdin's projections of the states", "program": "our DFT code", "known_error": "In our tests on 61 crystals, our DFT code and VASP agreed within 0.05 eV on a centre and 1 point on a share nine times in ten, but another choice of orbitals often changes a share by 10 to 60% of itself, and typically moves a centre by 0.1 eV, or by 0.3 for an early metal's d and 0.7 for a metal's p."}, "notes": ["Our DFT code projects the states on free atoms' orbitals, made orthogonal by Löwdin's method, and our own script averages over energy, so counts and shares are approximate.", "A shell's centre is the mean energy of the middle 80% of its filled states, over all its element's atoms, and its marks are the means around their 10% and 90% points. Its count includes its share of the bonds, so a formally empty shell has one too.", "Energies are from the Fermi level, and states are counted down to −17 eV. A shell may have gaps between its marks, so its centre is a mean and needn't be a level. Weight in a distant band can pull a mark far out, and the centre too.", "Densities of states are of both spins, and are converged to about 5%, except beside narrow peaks and in dips. Those at the Fermi level are averaged over about 0.1 eV, so beside a steep edge they take in its tail.", "The rest of the states lies in shells that aren't named, such as most elements' outer s, or in no orbital, as between the atoms. Most metals' empty p shells aren't projected on, so their neighbours' counts and shares take in part of that weight.", "These states are calculated without spin–orbit coupling, which would split Bi 6p and W 5d.", "The remaining notes are on the crystal's structure and ground state.", "r²SCAN can give a metal moments that are too large, or that the real one lacks, and can choose the wrong order."], "caution": "The crystal's structure or ground state is in some doubt; see the notes after the results.", "values": {"filled_shells": {"Ti 3d": {"electrons_per_atom": 3.0, "centre_eV": -1.38, "lower_mark_eV": -3.5, "upper_mark_eV": -0.3}, "W 5d": {"electrons_per_atom": 5.2, "centre_eV": -2.12, "lower_mark_eV": -3.0, "upper_mark_eV": -1.1}, "Bi 6s": {"electrons_per_atom": 1.6, "centre_eV": -12.02, "lower_mark_eV": -12.5, "upper_mark_eV": -9.6}, "Bi 6p": {"electrons_per_atom": 3.8, "centre_eV": -3.86, "lower_mark_eV": -5.4, "upper_mark_eV": -1.8}}, "states_at_the_fermi_level_per_eV_per_atom": 0.49, "mean_states_per_eV_per_atom_in_ranges_from_the_fermi_level": {"−1.5 to 0 eV": 1.09, "−0.3 to 0 eV": 0.79, "0 to 0.3 eV": 0.69, "0 to 1.5 eV": 1.03}, "shares_at_the_fermi_level_percent": {"Ti 3d": 86, "W 5d": 3, "Bi 6p": 2, "the rest": 8}, "states_at_the_fermi_level_per_eV_per_atom_of_its_element": {"Ti 3d": 0.59, "W 5d": 0.15, "Bi 6s": 0.008, "Bi 6p": 0.058}}, "structure": {"cell": {"a": 14.632, "b": 4.707, "c": 6.384, "beta": 110.39}, "sites": [["Ti", "4i", 0.1033, 0, 0.412], ["Ti", "4i", 0.1479, 0, 0.8981], ["Ti", "4i", 0.338, 0, 0.8299], ["Ti", "4i", 0.4942, 0, 0.2465], ["W", "2a", 0, 0, 0], ["Bi", "4i", 0.3088, 0, 0.3279]], "relaxed_in": "r²SCAN", "starting_structure": "a calculated one from the Alexandria database"}, "ground_state": {"method": "r²SCAN", "program": "our DFT code", "energy_above_hull_meV_per_atom": 98, "magnetic_order": "antiferromagnetic"}, "notes_on_the_results": {"notes": ["Within 1.5 eV of the Fermi level the density of states, per eV and atom and averaged over about 0.1 eV, is highest (1.49) at −0.90 eV. It stays above half of that from −1.43 to −0.12 eV. Within 1.5 eV of the Fermi level it is lowest (0.49) at the Fermi level.", "The remaining notes are on the crystal's structure and ground state.", "Started from a learned potential's guess instead, DFT relaxes the crystal into another form, with space group Immm and 19.02 Å³ per atom, which is 4 meV per atom lower."]}, "run_times": {"this_property": ["Our DFT code, r²SCAN single point with density of states (11 atoms, 384 k-points, 2,475-point k-mesh for the density of states, spin-polarised): 4.9 min on 16 vCPUs (AMD EPYC)."]}}